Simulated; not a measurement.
{"material": "amorphous Ge₅Se₉₅", "family": "infrared chalcogenide glasses", "design": {"base": "Se", "second": "Ge", "second_percent": 5, "third": null, "third_percent": 0, "fourth": null, "fourth_percent": 0}, "nominal_atomic_percent": {"Ge": 5.0, "Se": 95.0}, "method": "One cell of this glass, which learned potentials quenched from the melt and DFT then relaxed. One cell's values scatter about the glass's. The melts were cooled under a load, which was chosen to bring six trial glasses near their measured densities. So fast a quench leaves more disorder than a real glass has, and the composition may really crystallise or unmix. VASP then calculated the cells in r²SCAN+rVV10 at one k-point, without spin. A cell counts as relaxed if no force is over 0.15 eV/Å. A learned potential proposes how the ions follow a strain or a field, and directions in which it slides are pinned. That can leave one cell's modulus a fifth too high. The moduli are Voigt's averages, an upper bound. Neighbours are counted within 0.4 Å of the sum of their covalent radii but not across four-membered rings, and their means are over the atoms. The mean bond length averages each kind of bond's median. The formation energy is from the elements' crystals and molecules, whose runs had their own cutoff and k-meshes, with no correction. The electrons' responses are plain r²SCAN's. The spectrum is of independent electrons on a finer mesh, with the empty bands raised by HSE06's shift. Tauc's line is fitted where α is 100,000 to 400,000 per cm. The index is at 1550 nm, from that spectrum alone. The index leaves out the defects' absorption, below the Tauc gap or under 0.25 eV in r²SCAN. A nearly gapless cell's index can be a fifth from the others'.", "check_against_measurements": {"summary": "Against measurements on chalcogenide films and glasses, this method's mean error, and its root-mean-square error in a change, were: density 3% low and 4% (32 cases, and 1 with no value); Young's modulus 14% low and 20% (32 cases); index 7% high and 11% (18 cases); dielectric constant κ 4% high and 24% (8 cases, and 2 with no value); Tauc gap 22% low and 29% (27 cases). Over amorphous materials of all sorts, they were 1% high and 2% for 50 bond lengths, and 1% high and 13% for 53 coordination numbers. Between like materials the Tauc gap did no better than predicting no change. There were too few cases to judge dielectric constant κ. No formation energy or thermal conductivity was compared.", "properties": {"density": {"bar": "met", "least_change_taken_as_resolved": "10%"}, "Young's modulus": {"bar": "missed, with an error in a change of 20%, against a bar of 13% and 44% for predicting no change", "least_change_taken_as_resolved": "22%"}, "refractive index": {"bar": "missed, with an error in a change of 11%, against a bar of 3.5% and 22% for predicting no change", "least_change_taken_as_resolved": "13%"}, "mean bond length": {"bar": "missed, with an error in a change of 2.7% among films, against a bar of 2% and 22% for predicting no change", "least_change_taken_as_resolved": "4%"}, "mean coordination number": {"bar": "missed, with an error in a change of 13% (15% among films), against a bar of 10% and 69% for predicting no change", "least_change_taken_as_resolved": "17%"}}, "failed": {"Tauc gap, between like materials": "an error in a change of 29%, against a bar of 9% and 24% for predicting no change"}}, "atoms_in_the_cell": {"Ge": 5, "Se": 95}, "density_g_per_cm3": 4.195, "youngs_modulus_gpa": 12.756, "mean_coordination": 2.1, "mean_bond_length_angstrom": 2.36, "formation_energy_ev_per_atom": 0.049, "static_dielectric_constant": 7.84, "refractive_index": 2.581, "tauc_gap_ev": 1.576, "bulk_modulus_gpa": 9.93, "shear_modulus_gpa": 4.96, "electronic_dielectric_constant": 6.763, "hse06_gap_between_levels_at_gamma_ev": 1.759, "failures": [], "structure_from_the_learned_potential": {"cubic_cell_side_angstrom": 14.504, "positions_angstrom": {"Ge": [[13.591, 13.637, 5.242], [3.402, 5.248, 7.347], [1.094, 13.039, 8.025], [13.759, 1.436, 2.263], [14.052, 9.276, 1.52]], "Se": [[2.74, 8.727, 6.619], [9.459, 4.355, 0.593], [3.469, 14.377, 10.382], [4.747, 14.344, 2.472], [12.714, 10.393, 10.687], [1.839, 10.254, 10.098], [13.638, 4.968, 8.96], [12.418, 6.852, 14.254], [8.523, 2.722, 5.493], [3.051, 8.614, 1.975], [0.049, 8.964, 11.062], [5.178, 1.454, 13.024], [6.868, 13.65, 8.625], [4.737, 6.079, 10.893], [6.493, 3.026, 2.661], [11.62, 0.187, 6.126], [5.621, 12.469, 11.593], [9.897, 4.939, 2.792], [5.563, 2.73, 7.526], [8.916, 8.02, 14.018], [5.372, 11.961, 5.905], [13.126, 10.94, 0.088], [9.682, 8.528, 9.063], [0.208, 7.279, 0.389], [5.504, 12.589, 13.936], [12.765, 7.05, 6.048], [12.227, 2.412, 3.768], [6.674, 3.33, 13.291], [2.393, 3.837, 13.029], [13.075, 2.357, 11.181], [2.989, 14.096, 3.984], [10.54, 6.271, 6.091], [0.933, 5.414, 10.402], [3.719, 2.525, 14.481], [0.157, 10.923, 7.518], [12.244, 4.651, 3.033], [9.389, 11.945, 6.483], [1.388, 2.526, 2.334], [10.632, 12.785, 2.338], [7.863, 11.532, 8.16], [9.296, 8.141, 6.803], [6.974, 4.314, 6.573], [11.23, 1.002, 10.557], [7.334, 7.234, 4.131], [0.635, 0.574, 13.545], [9.223, 1.779, 7.504], [12.423, 6.014, 12.112], [6.737, 10.807, 4.415], [7.908, 3.922, 9.994], [2.707, 4.222, 9.464], [0.076, 13.853, 10.001], [10.384, 9.252, 12.634], [3.442, 12.891, 8.499], [13.034, 0.966, 0.029], [1.737, 6.546, 6.254], [0.628, 11.4, 13.481], [8.192, 0.64, 0.97], [4.907, 5.85, 1.502], [0.859, 4.482, 3.525], [5.379, 6.388, 7.699], [11.156, 13.014, 7.686], [9.878, 4.896, 9.436], [6.107, 1.159, 3.939], [10.008, 12.889, 13.151], [3.261, 11.927, 4.852], [3.251, 5.997, 12.859], [3.229, 8.748, 8.898], [11.788, 13.536, 11.787], [9.971, 2.048, 0.354], [3.518, 3.123, 6.264], [5.963, 10.438, 0.211], [13.647, 11.27, 5.395], [6.824, 7.362, 1.888], [13.886, 13.673, 2.913], [1.578, 1.179, 9.855], [8.529, 2.818, 12.055], [9.125, 11.084, 11.896], [8.025, 6.484, 12.527], [4.802, 4.6, 3.399], [12.683, 3.743, 12.982], [9.704, 10.633, 1.973], [10.764, 9.532, 3.742], [11.597, 10.011, 8.681], [1.58, 13.235, 0.097], [0.731, 3.84, 5.725], [13.178, 7.212, 8.306], [8.867, 14.153, 3.002], [10.991, 3.102, 8.184], [7.427, 13.912, 10.85], [3.942, 9.237, 14.406], [0.921, 0.155, 6.313], [6.219, 7.732, 11.546], [1.427, 10.154, 2.715], [5.908, 8.688, 5.251], [12.336, 8.113, 2.747]]}}, "structure_relaxed_by_dft": {"cubic_cell_side_angstrom": 14.601, "positions_angstrom": {"Ge": [[13.858, 13.787, 5.412], [3.463, 5.144, 7.452], [1.093, 12.978, 8.207], [13.877, 1.566, 2.395], [14.062, 9.272, 1.518]], "Se": [[3.603, 8.594, 7.838], [9.619, 4.438, 0.394], [3.335, 14.446, 10.61], [4.917, 14.553, 2.252], [12.593, 10.605, 10.689], [1.586, 10.499, 10.427], [13.733, 4.809, 9.071], [12.476, 6.766, 14.302], [9.16, 3.226, 5.172], [2.985, 8.695, 1.891], [14.349, 9.158, 11.25], [5.226, 1.496, 13.036], [6.88, 13.738, 8.762], [4.855, 6.186, 11.23], [6.591, 3.143, 2.32], [11.963, 0.355, 6.33], [5.736, 12.524, 11.747], [9.972, 5.064, 2.632], [6.429, 2.05, 7.411], [9.17, 8.064, 14.232], [5.426, 12.207, 5.783], [13.11, 10.986, 0.162], [9.753, 8.556, 9.018], [0.165, 7.291, 0.371], [5.528, 12.739, 14.081], [12.959, 7.13, 6.133], [12.245, 2.504, 3.821], [6.771, 3.347, 13.355], [2.415, 3.848, 13.081], [12.848, 2.004, 11.337], [3.108, 14.235, 3.669], [10.709, 6.398, 6.017], [1.031, 5.335, 10.361], [3.823, 2.602, 14.522], [0.29, 10.859, 7.484], [12.257, 4.753, 3.036], [9.529, 12.306, 6.492], [1.347, 2.807, 2.296], [10.926, 12.941, 2.211], [8.042, 11.719, 8.145], [9.453, 8.268, 6.719], [6.23, 3.838, 6.055], [10.891, 0.703, 11.16], [7.293, 7.376, 4.072], [0.901, 0.543, 14.051], [9.054, 1.754, 6.829], [12.587, 5.86, 12.172], [6.911, 11.082, 4.377], [7.465, 4.472, 10.025], [2.878, 4.13, 9.557], [14.496, 13.842, 10.083], [10.532, 9.155, 12.633], [3.404, 12.82, 8.84], [13.29, 0.934, 0.16], [2.103, 7.025, 6.93], [0.51, 11.466, 13.616], [8.51, 0.724, 0.74], [4.987, 6.063, 1.256], [0.808, 4.67, 3.603], [5.771, 5.789, 7.386], [11.269, 13.32, 7.826], [9.464, 4.884, 8.877], [6.3, 1.301, 3.659], [9.475, 12.588, 13.374], [3.431, 12.073, 4.542], [3.133, 6.062, 12.965], [3.172, 8.786, 10.134], [11.484, 13.481, 12.638], [10.249, 2.191, 0.129], [3.134, 3.304, 5.966], [5.925, 10.579, 0.332], [13.646, 11.429, 5.515], [6.947, 7.448, 1.792], [14.125, 13.902, 3.081], [1.42, 1.062, 10.006], [8.458, 3.203, 11.824], [9.081, 10.811, 11.849], [8.016, 6.566, 12.883], [4.807, 4.642, 3.023], [12.966, 3.602, 13.057], [9.877, 10.827, 1.8], [10.75, 9.675, 3.641], [11.643, 10.042, 8.634], [1.561, 13.086, 0.344], [0.823, 3.794, 5.781], [13.211, 7.033, 8.449], [9.188, 14.363, 2.806], [10.369, 2.763, 8.651], [7.53, 13.995, 10.962], [3.913, 9.407, 14.469], [1.175, 14.599, 6.497], [6.25, 7.893, 11.919], [1.331, 10.172, 2.711], [5.949, 8.985, 5.07], [12.308, 8.161, 2.733]]}}, "run_times": ["melt and quench on a learned NEP in LAMMPS, and an anneal on PET-MAD-S 1.6, 6 runs (100 atoms): 659 to 1,454 s each on 4 vCPUs (AMD EPYC, Intel Xeon).", "r²SCAN+rVV10 relaxation in VASP, 6 runs (100 atoms): 532 to 2,334 s each on 16 vCPUs (AMD EPYC, Intel Xeon).", "r²SCAN response to a field in VASP, 4 runs (100 atoms): 1,470 to 2,421 s each on 16 vCPUs (AMD EPYC, Intel Xeon).", "r²SCAN+rVV10 force constants in VASP, 4 runs (100 atoms): 501 to 752 s each on 16 vCPUs (AMD EPYC).", "r²SCAN+rVV10 elastic constants in VASP, 6 runs (100 atoms): 792 to 1,431 s each on 16 vCPUs (AMD EPYC, Intel Xeon).", "HSE06 levels in VASP, 4 runs (100 atoms): 128 to 249 s each on 16 vCPUs (AMD EPYC).", "r²SCAN optical spectrum in VASP, 4 runs (100 atoms): 661 to 989 s each on 16 vCPUs (AMD EPYC)."]}